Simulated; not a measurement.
{"formula": "Cu3(AsO4)2", "space_group": "P-1", "property": "effective masses", "method": {"name": "r²SCAN without spin–orbit coupling or phonons, as the bare bands' conductivity masses, averaged over each edge's carriers at 300 K", "program": "The DFT code and BoltzTraP2 26.3.1"}, "notes": ["A carrier's mass is the harmonic mean over directions.", "The distance to the next band is the least at one k-point, among the states within 0.1 eV of the edge.", "The moments are held in their order, which a real crystal may have lost at 300 K. Another order, even of nearly the same energy, can halve or double a heavy mass.", "The remaining notes are on the crystal's structure and ground state.", "r²SCAN can choose the wrong magnetic order, or give one to a crystal that really has none."], "caution": "Some of these results are doubtful; see the notes after them.", "values": {"electron_mass_mₑ": 3.6, "electron_masses_by_direction_mₑ": {"at 4° from c": 1.4, "at 26° from the normal to the bc plane": 11, "at 32° from b": 50}, "electron_density_of_states_mass_mₑ": 6.4, "effective_density_of_conduction_states_at_300_K_per_cm3": 4.1e+20, "distance_to_the_next_conduction_band_of_its_spin_eV": 0.0, "hole_mass_mₑ": 5.0, "hole_masses_by_direction_mₑ": {"at 8° from a": 2.1, "at 14° from b": 9.5, "at 4° from the normal to the ab plane": 46}, "hole_density_of_states_mass_mₑ": 9.6, "effective_density_of_valence_states_at_300_K_per_cm3": 7.4e+20, "distance_to_the_next_valence_band_of_its_spin_eV": 0.12}, "structure": {"cell": {"a": 5.039, "b": 5.499, "c": 6.345, "alpha": 71.34, "beta": 86.72, "gamma": 68.28}, "sites": [["Cu", "1a", 0, 0, 0], ["Cu", "2i", 0.2623, 0.1998, 0.3286], ["As", "2i", 0.3616, 0.346, 0.7824], ["O", "2i", 0.1424, 0.6636, 0.6394], ["O", "2i", 0.2159, 0.2126, 0.0234], ["O", "2i", 0.315, 0.6551, 0.1609], ["O", "2i", 0.3791, 0.1234, 0.6376]], "relaxed_in": "r²SCAN", "starting_structure": "a calculated one from the Materials Project"}, "ground_state": {"method": "r²SCAN", "program": "dft", "energy_above_hull_meV_per_atom": 0, "magnetic_order": "antiferromagnetic"}, "notes_on_the_results": {"notes": ["The gap of these bands, 1.43 eV, is well under HSE06's, 3.96, but HSE06 can overstate the gaps of such compounds, so either may be the nearer.", "The magnetic cell is twice as large as the crystal's primitive cell. That folds the bands, so the next band can be the same one, brought from another wavevector.", "The remaining notes are on the crystal's structure and ground state.", "Without a U, the gap in r²SCAN of a compound with moments on an open d shell can be several times too narrow."], "on_the_method": {"known_error": "We have no test on magnets or on bands as narrow as its electrons' and holes', whose masses depend strongly on the functional, and whose real carriers often hop as small polarons."}}, "run_times": {"this_property": ["r²SCAN single point with band energies, 6 runs (26 atoms, 140 k-points, spin-polarised): from 53 s (bands at 1 k-point) to 2.7 min (bands at 305 k-points) on 16 vCPUs, summing to 11 min.", "BoltzTraP2, band interpolation and Boltzmann transport (26 atoms, 16 bands, 621 irreducible k-points): 13 s on 4 vCPUs (Intel Xeon).", "Together these used 3.0 vCPU-hours."]}}